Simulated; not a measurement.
{"formula": "TbPO4", "space_group": "I4_1/amd", "property": "relaxed structure and ground state", "method": {"name": "r²SCAN+D3", "program": "our DFT code", "in_general": "The crystal is relaxed with density functional theory in our DFT code, a plane-wave PAW code, using r²SCAN+D3, with spin. That is r²SCAN, a meta-GGA functional, with the D3(BJ) correction for dispersion forces. DFT starts from a learned potential's guess (PET-MAD or PET-OMat) where that lies near the starting structure, and from the starting structure too where the guess goes far. A few collinear magnetic orders are tried wherever a moment survives, and the relaxation keeps the starting symmetry unless such an order lowers it. All this is at 0 K, for perfectly ordered crystals, without zero-point energy, spin–orbit coupling or a Hubbard U. D3 adds an attraction between pairs of atoms, whose strength goes by their elements and their numbers of neighbours. It is used with Becke–Johnson damping and without its three-body term. D4 has one, but its pair terms differ too, since they depend on charges and have other fitted numbers. In the binding between layers, chains or molecules, that difference outweighed the triples in about half of 38 crystals that we compared. For some elements the pairs' strength can change abruptly with the number of neighbours, which put steps of up to 75 meV per atom in the energies of their measured crystals as we scaled the cells. Such steps turned up with Cr, Mn, Fe, Co, Ni, Ge, Mo, Tc, Ru, Pd, In, Sn, W, Re, Tl and Pb, though seldom with some of them.", "caveats": ["Holding 4f in the core leaves false steps in formation energy. Beyond La's own error against measurement, our sesquioxides in plain r²SCAN are bound too weakly by 0.4 eV for each Pr, 0.25 for Nd and 0.1 for Sm, and too strongly by up to 0.1 for Tb to Er and 0.2 for Tm.", "The steps are smaller in alloys. The energy above competing phases mostly cancels these steps. A frozen 4f shell overstates the lanthanides' contraction. In our r²SCAN tests against measured cells, insulators' volumes were typically 2% too large with Pr or Nd and 1 to 2% too small with Dy to Tm, against 0.5% too large with Y, La or Lu.", "Our PAW files hold the 4f electrons of Tb in the core, as those of a trivalent ion, so its 4f moments and levels are left out unless a method treats that shell by name."]}, "notes": ["Tb is calculated as trivalent, with its 4f electrons held in the core, so their moment and levels are left out. Its PAW file is pslibrary's, regenerated by Quantum ESPRESSO 7.5's atomic code with an added f projector that was set by agreement with VASP.", "Holding 4f in the core leaves false steps in formation energy. Beyond La's own error against measurement, our sesquioxides in plain r²SCAN are bound too weakly by 0.4 eV for each Pr, 0.25 for Nd and 0.1 for Sm, and too strongly by up to 0.1 for Tb to Er and 0.2 for Tm. Gd's and Lu's, with 4f in the valence, are 0.15 and 0.2 too weak on that scale. The steps are smaller in alloys. The energy above competing phases mostly cancels these steps. A frozen 4f shell overstates the lanthanides' contraction. In our r²SCAN tests against measured cells, insulators' volumes were typically 2% too large with Pr or Nd and 1 to 2% too small with Dy to Tm, against 0.5% too large with Y, La or Lu."], "structure": {"origin_choice": 2, "cell": {"a": 6.901, "c": 6.034}, "sites": [["Tb", "4a", 0, 0.75, 0.125], ["P", "4b", 0, 0.25, 0.375], ["O", "16h", 0, 0.0752, 0.2164]], "relaxed_in": "r²SCAN+D3", "starting_structure": "a measured one from the Crystallography Open Database", "before_relaxation": {"space_group": "I4_1/amd", "origin_choice": 2, "cell": {"a": 6.931, "c": 6.061}, "sites": [["Tb", "4a", 0, 0.75, 0.125], ["P", "4b", 0, 0.25, 0.375], ["O", "16h", 0, 0.0764, 0.2175]]}}, "values": {"volume_Å3_per_atom": 11.97, "density_g_per_cm3": 5.87, "band_gap_eV": 6.72, "least_direct_gap_eV": 6.9, "magnetic_order_without_4f_moments": "none"}, "measured": ["Measured at an unlisted temperature: a = 6.931 Å and c = 6.061 Å (Ni et al., American Mineralogist 80, 21, 1995; COD 9001655). The relaxed volume is 1.3% smaller. In the measured cell, the relaxed fractional coordinates put every atom within 0.02 Å of its measured place."], "notes_on_the_results": {"notes": ["Relaxed TbPO₄: space group I4_1/amd, 12 atoms in the primitive cell, 11.97 Å³ per atom, 5.87 g/cm³", "Neighbours: Tb has 8 O (4 at 2.31 and 4 at 2.39 Å) [distorted TbO₈ triangular dodecahedron]. P has 4 O at 1.54 Å. O has 1 P at 1.54 Å and 2 Tb at 2.31 and 2.39 Å. The shortest Tb–Tb distance is 3.77 Å.", "Formation energy: −3.354 eV per atom, from hcp Tb (space group P6_3/mmc), black P (space group Cmce; measured enthalpies start from red P or else from white P, which lies higher) and O₂ molecules.", "Magnetism: no moments survive from a start with parallel spins. Tb's 4f moment is left out, since its 4f electrons are held in the core.", "Band gap (r²SCAN+D3): 6.72 eV, indirect, from Γ to a point near k = (0.33, 0.33, 0). The least direct gap is 6.90 eV, at Γ. Here k is in the reciprocal axes of the conventional cell."]}, "run_times": {"this_calculation": ["Our DFT code, r²SCAN+D3 single point, 2 runs (12 atoms): 10 s (256 k-points) and 13 s (4×4×4 k-mesh, spin-polarised) on 4 vCPUs.", "Our DFT code, r²SCAN+D3 relaxation (12 atoms, 4×4×4 k-mesh, 7 steps): 28 s on 4 vCPUs (AMD EPYC).", "Our DFT code, r²SCAN+D3 single point with band energies, 3 runs (12 atoms, 4×4×4 k-mesh): from 7 s (bands at 10 k-points) to 14 s (bands at 61 k-points) on 4 vCPUs (AMD EPYC), summing to 31 s.", "s-dftd3, D3 dispersion energies at several volumes (12 atoms): 1 s on 4 vCPUs (Intel Xeon).", "Together these used 5.5 vCPU-minutes."]}}